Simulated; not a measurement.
{"formula": "CaYV2O6", "space_group": "P2_1", "property": "band gap and magnetic moments under pressure", "method": {"name": "r²SCAN+U (U = 1 eV on V), from cells of slightly less and more volume with the shape and atoms relaxed, at 0 K", "program": "dft", "known_error": "In our tests of r²SCAN on nine mostly stiff crystals without moments, the gap's dE/d ln V was on average 1.0 eV from the measured one and its dE/dP 7 meV per GPa, though a soft crystal's error per GPa can be many times that, and those tests say nothing of a magnet's slopes."}, "notes": ["The remaining notes are on the crystal's structure and ground state.", "The crystal's relaxation began in space group Pmc2_1 with 20 atoms in the primitive cell, and didn't keep that symmetry.", "In our tests on oxides, the gap in r²SCAN with a U missed measured ones by 0.5 eV on average, and was about as often too wide as too narrow.", "r²SCAN+U can choose the wrong magnetic order, or give one to a crystal that really has none.", "With a U, an order of the d orbitals can distort a crystal far more than it really does."], "structure": {"cell": {"a": 5.268, "b": 5.499, "c": 7.62, "beta": 90.3}, "sites": [["Ca", "2a", 0.2421, 0, 0.4988], ["Y", "2a", 0.2657, 0.1173, 0.9973], ["V", "2a", 0.2419, 0.5545, 0.7457], ["V", "2a", 0.2454, 0.5544, 0.2541], ["O", "2a", 0.0364, 0.2457, 0.2868], ["O", "2a", 0.0574, 0.2521, 0.7099], ["O", "2a", 0.1492, 0.5213, 0.0006], ["O", "2a", 0.3328, 0.5779, 0.5007], ["O", "2a", 0.4565, 0.8503, 0.8066], ["O", "2a", 0.461, 0.862, 0.1959]], "relaxed_in": "r²SCAN+U (U = 1 eV on V)", "starting_structure": "a guess, made by putting other elements into another crystal's structure, and relaxing or resizing it with learned potentials"}, "values": {"gap_slope_with_pressure_meV_per_GPa": -11.0, "gap_slope_with_log_volume_eV": 2.06, "least_direct_gap_slope_with_log_volume_eV": 2.0, "log_moment_slope_with_log_volume": 0.32, "hydrostatic_bulk_modulus_GPa": 187}, "ground_state": {"method": "r²SCAN+U", "program": "dft", "energy_above_hull_meV_per_atom": 0, "band_gap_eV": 0.78, "magnetic_order": "antiferromagnetic"}, "notes_on_the_results": {"notes": ["With 2% less and more volume (steps of 0.02 in ln V), and the shape and atoms relaxed, in the same magnetic order, the pressure changes by +3.92 and −3.57 GPa, which is a bulk modulus of 187 GPa. Each 1% of volume changes a by 0.31%, b by 0.36% and c by 0.33%, and the angles too.", "The r²SCAN+U gap changes by −40 meV when squeezed and by +42 meV when stretched, so dE/d ln V is 2.06 eV and dE/dP is −11.0 meV per GPa.", "The least direct gap changes by −39 meV when squeezed and by +41 meV when stretched, so its dE/d ln V is 2.00 eV and its dE/dP is −10.7 meV per GPa.", "The integral of the spin density's size, which is 0.32 μB per atom, changes by −0.64% when squeezed and by +0.64% when stretched, so d ln m/d ln V is 0.32."]}, "run_times": {"this_property": ["r²SCAN+U relaxation in a fixed cell, 7 runs (20 atoms, 200 k-points, spin-polarised): from 41 s (1 step) to 5.7 min (8 steps) on 16 vCPUs, summing to 24 min.", "r²SCAN+U single point with band energies, 3 runs (20 atoms, 200 k-points, spin-polarised): from 76 s to 3.3 min (both of those: bands at 97 k-points) on 16 vCPUs (Intel Xeon), summing to 6.1 min.", "Together these used 8.1 vCPU-hours."]}}